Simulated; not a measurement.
{"formula": "Nb2Mn3Co", "space_group": "P6_3/mmc", "property": "Bader charges", "method": {"name": "r²SCAN, with Bader's analysis of the density", "program": "our DFT code", "known_error": "In our tests on over 100 crystals, our DFT code's and VASP's mean charges of an element differed by 0.01 e in the median, and by about 0.3 e at most, in perchlorates, where our DFT code's match a calculation with all the electrons."}, "notes": ["A Bader charge is not an oxidation state: in a salt it's usually smaller, and in an alloy it also counts how the atoms share the space.", "Our own script averages the atoms' charges, and gives any maximum of the density on a bond between two like atoms of a non-metal or metalloid to those atoms.", "Electrons between the atoms, as in an electride, count as an atom's unless the density has a maximum there.", "The remaining notes are on the crystal's structure and ground state.", "r²SCAN puts the magnetic metals Cr, Fe and Co too low in energy beside many of their compounds, so one that has been made can seem unstable, most of all where that element is among its competing phases.", "r²SCAN can give a metal moments that are too large, or that the real one lacks, and can choose the wrong order."], "caution": "The crystal's structure or ground state is in some doubt; see the notes after the results.", "values": {"mean_charges_e": {"Nb": 0.72, "Mn": -0.21, "Co": -0.82}, "mean_basin_volumes_Å3": {"Nb": 15.5, "Mn": 12.9, "Co": 14.1}}, "structure": {"cell": {"a": 4.965, "c": 7.871}, "sites": [["Nb", "4f", "1/3", "2/3", 0.0659], ["Mn", "6h", 0.8306, 0.6612, 0.25], ["Co", "2a", 0, 0, 0]], "relaxed_in": "r²SCAN", "starting_structure": "a calculated one from the Alexandria database"}, "ground_state": {"method": "r²SCAN", "program": "our DFT code", "energy_above_hull_meV_per_atom": 40, "magnetic_order": "antiferromagnetic"}, "notes_on_the_results": {"notes": ["The remaining notes are on the crystal's structure and ground state.", "In its magnetic order, a distortion strains the crystal by up to 1.3% and shifts atoms by up to 0.05 Å, which is averaged out in the structure that is given."]}, "run_times": {"this_property": ["Our DFT code, r²SCAN single point with Bader charges (24 atoms, 280 k-points, spin-polarised): 71 s on 16 vCPUs (AMD EPYC)."]}}